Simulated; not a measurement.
{"formula": "Ca4In2N", "space_group": "I4_1/amd", "property": "orbital make-up of the electronic states", "method": {"name": "r²SCAN, with Löwdin's projections of the states", "program": "our DFT code", "known_error": "In our tests on 61 crystals, our DFT code and VASP agreed within 0.05 eV on a centre and 1 point on a share nine times in ten, but another choice of orbitals often changes a share by 10 to 60% of itself, and typically moves a centre by 0.1 eV, or by 0.3 for an early metal's d and 0.7 for a metal's p."}, "notes": ["Our DFT code projects the states on free atoms' orbitals, made orthogonal by Löwdin's method, and our own script averages over energy, so counts and shares are approximate.", "A shell's centre is the mean energy of the middle 80% of its filled states, over all its element's atoms, and its marks are the means around their 10% and 90% points. Its count includes its share of the bonds, so a formally empty shell has one too.", "What a shell has below the lowest energy that is counted, as in the 2s bands of N, O and F, is left out, so its count can be short.", "Energies are from the Fermi level, and states are counted down to −12 eV, or −17 for In 5s. A shell may have gaps between its marks, so its centre is a mean and needn't be a level. Weight in a distant band can pull a mark far out, and the centre too.", "Densities of states are of both spins, and are converged to about 5%, except beside narrow peaks and in dips. Those at the Fermi level are averaged over about 0.1 eV, so beside a steep edge they take in its tail.", "The rest of the states lies in shells that aren't named, such as most elements' outer s, or in no orbital, as between the atoms. Most metals' empty p shells aren't projected on, so their neighbours' counts and shares take in part of that weight.", "The empty d shell of Ca is projected on for the shares, and not for the counts.", "The d shell of Ca is wide enough to take in part of the neighbours' states, so its weight at the Fermi level can be too high.", "These states are calculated without spin–orbit coupling, which would split In 5p."], "values": {"filled_shells": {"In 5s": {"electrons_per_atom": 1.5, "centre_eV": -5.18, "lower_mark_eV": -6.7, "upper_mark_eV": -2.7}, "In 5p": {"electrons_per_atom": 3.0, "centre_eV": -1.28, "lower_mark_eV": -3.9, "upper_mark_eV": -0.3}, "N 2p": {"electrons_per_atom": 4.9, "centre_eV": -2.22, "lower_mark_eV": -2.9, "upper_mark_eV": -1.4}}, "states_at_the_fermi_level_per_eV_per_atom": 0.28, "mean_states_per_eV_per_atom_in_ranges_from_the_fermi_level": {"−1.5 to 0 eV": 0.56, "−0.3 to 0 eV": 0.36, "0 to 0.3 eV": 0.21, "0 to 1.5 eV": 0.31}, "shares_at_the_fermi_level_percent": {"In 5p": 55, "Ca 3d": 39, "N 2p": 1, "In 5s": 1, "the rest": 4}, "states_at_the_fermi_level_per_eV_per_atom_of_its_element": {"Ca 3d": 0.19, "In 5s": 0.006, "In 5p": 0.54, "N 2p": 0.022}}, "structure": {"origin_choice": 2, "cell": {"a": 4.9, "c": 28.987}, "sites": [["Ca", "8e", 0, 0.25, 0.1242], ["Ca", "8e", 0, 0.25, 0.7939], ["In", "8e", 0, 0.25, 0.2847], ["N", "4a", 0, 0.75, 0.125]], "relaxed_in": "r²SCAN", "starting_structure": "a calculated one from the Materials Project"}, "ground_state": {"method": "r²SCAN", "program": "our DFT code", "energy_above_hull_meV_per_atom": 0, "magnetic_order": "none"}, "notes_on_the_results": {"notes": ["Within 1.5 eV of the Fermi level the density of states, per eV and atom and averaged over about 0.1 eV, is highest (0.72) at −0.50 eV. Within 1.5 eV of the Fermi level it is lowest (0.12) at +0.65 eV."]}, "run_times": {"this_property": ["Our DFT code, r²SCAN single point with density of states, 2 runs (14 atoms, 8×8×8 k-mesh, 14×14×14 k-mesh for the density of states): 50 to 54 s each on 16 vCPUs (AMD EPYC).", "Of these, the runs added for the analysis of the shells (methods run: r²SCAN) used 13 vCPU-minutes.", "Of these, the runs added for the analysis of the Fermi level (methods run: r²SCAN) used 14 vCPU-minutes.", "A calculation may also rest on runs that weren't added for it."]}}